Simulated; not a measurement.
{"series": "Ti(N(CH3)2)2* + H* → Ti(N(CH3)2)* + HN(CH3)2*, on the clean faces of conductors", "what_changes": "the face", "about": "These values are gathered from the members' own records, and the series may have further members that aren't given here. A pair of members is compared in the methods that have both. The methods disagree on it if two put it in opposite orders, each by more than any stated margin, and it's otherwise too close to tell if one is within that margin. Signs are counted likewise. A percentage is null where the mean size is within the margin. Agreement between methods doesn't show that they're right.", "quantities": [{"quantity": "the reaction's energy, in eV", "methods_and_checks": ["Plane-wave PAW DFT. rev-vdW-DF2 made the structures and vibrations, from starts that learned potentials proposed, and r²SCAN+rVV10, optB88-vdW and RPBE are single points on those structures. optB88-vdW is close kin to rev-vdW-DF2, so their agreement shows little, and RPBE has no dispersion, so it binds large fragments too weakly. A star marks what is adsorbed. Each fragment is alone in its cell on a clean face, where a film that grows is crowded and rough. Energies are electronic, with no zero-point energy unless they say so. Against 9 binding energies of H, O and small molecules on Ru, Rh and Ir, derived from measurements, the mean absolute error was 0.33 eV (29% of the mean size) in rev-vdW-DF2, 0.49 (43%) in r²SCAN+rVV10, 0.33 (29%) in optB88-vdW and 0.29 (25%) in RPBE. In rev-vdW-DF2, all of them were too strong. RPBE's error is mostly that of NH₃ and two alkanes, which it binds too weakly or not at all. In rev-vdW-DF2, 7 differences between them of over 0.2 eV (0.61 on average) were 25% off, and 100% had the right sign. So rev-vdW-DF2 missed our pass mark (0.2 eV and 25%, with differences under 50% off and 85% right in sign). Trends between faces are barely tested. No measured case had a halogen, a precursor or a large ligand, or was on Mo or a compound. In all 26 whole reactions that were checked against tabulated enthalpies (of metal halides, carbonyls and RuO₄), all four methods put the way from the gaseous precursor to the film too far uphill, by a mean 1.6 to 1.9 eV a molecule (47% to 57% of the mean size). Their spread doesn't show this error, and how it's shared among the steps is unknown."], "members": [{"member": "Al₃Ti(110)", "note": "Ti(N(CH3)2)2* has a moment in r²SCAN+rVV10 that differs from rev-vdW-DF2's by over 2 μB, so that energy may include the slab's own magnetism. Ti(N(CH3)2)* had the program's warning on its electronic state: unconfirmed state.", "rev-vdW-DF2": 0.74, "r²SCAN+rVV10": 0.69, "optB88-vdW": 0.8, "RPBE": 0.47}, {"member": "C49-TiSi₂(021)", "rev-vdW-DF2": 0.21, "r²SCAN+rVV10": 0.27, "optB88-vdW": 0.24, "RPBE": -0.27}, {"member": "C54-TiSi₂(111)", "rev-vdW-DF2": 0.17, "r²SCAN+rVV10": 0.14, "optB88-vdW": 0.21, "RPBE": -0.23}, {"member": "C54-TiSi₂(131)", "rev-vdW-DF2": 0.86, "r²SCAN+rVV10": 0.88, "optB88-vdW": 0.87, "RPBE": 0.63}, {"member": "TiN(100)", "rev-vdW-DF2": 1.06, "r²SCAN+rVV10": 1.18, "optB88-vdW": 1.16, "RPBE": 0.94}, {"member": "TiSi(210)", "rev-vdW-DF2": 0.7, "r²SCAN+rVV10": 0.6, "optB88-vdW": 0.66, "RPBE": 0.37}, {"member": "Ti₅Si₃(0001)", "note": "Ti(N(CH3)2)2* has no spin in r²SCAN+rVV10, which would make the slab a stronger magnet. Its energy includes rev-vdW-DF2's change with spin less the clean slab's, of -0.04 eV. Ti(N(CH3)2)2* had the program's warning on its electronic state: unconfirmed state. H* has no spin in r²SCAN+rVV10, which would make the slab a stronger magnet. Its energy includes rev-vdW-DF2's change with spin less the clean slab's, of -0.03 eV. H* had the program's warning on its electronic state: changed order, unconfirmed state. Ti(N(CH3)2)* has no spin in r²SCAN+rVV10, which would make the slab a stronger magnet. Its energy includes rev-vdW-DF2's change with spin less the clean slab's, of -0.03 eV. Ti(N(CH3)2)* had the program's warning on its electronic state: unconfirmed state. HN(CH3)2* has no spin in r²SCAN+rVV10, which would make the slab a stronger magnet. Its energy includes rev-vdW-DF2's change with spin less the clean slab's, of -0.02 eV. HN(CH3)2* had the program's warning on its electronic state: unconfirmed state.", "rev-vdW-DF2": 1.58, "r²SCAN+rVV10": 1.68, "optB88-vdW": 1.6, "RPBE": 1.24}, {"member": "γ-TiAl(110)", "note": "Ti(N(CH3)2)2* has a moment, but r²SCAN+rVV10 would make the whole slab a magnet. So that method ran without spin, and its energy includes rev-vdW-DF2's change with spin, of -0.01 eV. Ti(N(CH3)2)2* has a moment in RPBE that differs from rev-vdW-DF2's by over 2 μB, so that energy may include the slab's own magnetism. Ti(N(CH3)2)* has a moment, but r²SCAN+rVV10 would make the whole slab a magnet. So that method ran without spin, and its energy includes rev-vdW-DF2's change with spin, of -0.01 eV.", "rev-vdW-DF2": 1.11, "r²SCAN+rVV10": 1.19, "optB88-vdW": 1.14, "RPBE": 0.79}], "agreement": {"margin": 0.05, "all methods but RPBE": {"on_each_member's_sign": {"agree": 8, "disagree": 0}, "on_each_pair's_order": {"agree": 25, "disagree": 0, "too_close_to_tell": 3}}, "all methods": {"on_each_member's_sign": {"agree": 6, "disagree": 2}, "on_each_pair's_order": {"agree": 25, "disagree": 0, "too_close_to_tell": 3}}, "r²SCAN+rVV10 against rev-vdW-DF2": {"on_each_member's_sign": {"agree": 8, "disagree": 0}, "on_each_pair's_order": {"agree": 25, "disagree": 0, "too_close_to_tell": 3}, "mean_difference": 0.025, "mean_absolute_difference_as_percent_of_the_mean_size": 8.7, "mean_absolute_difference_in_changes_between_members_as_percent_of_their_mean_size": 17.1}, "optB88-vdW against rev-vdW-DF2": {"on_each_member's_sign": {"agree": 8, "disagree": 0}, "on_each_pair's_order": {"agree": 25, "disagree": 0, "too_close_to_tell": 3}, "mean_difference": 0.0312, "mean_absolute_difference_as_percent_of_the_mean_size": 5.1, "mean_absolute_difference_in_changes_between_members_as_percent_of_their_mean_size": 8.3}, "RPBE against rev-vdW-DF2": {"on_each_member's_sign": {"agree": 6, "disagree": 2}, "on_each_pair's_order": {"agree": 25, "disagree": 0, "too_close_to_tell": 3}, "mean_difference": -0.311, "mean_absolute_difference_as_percent_of_the_mean_size": 38.7, "mean_absolute_difference_in_changes_between_members_as_percent_of_their_mean_size": 23.1}}}, {"quantity": "the barrier, as the rise from the reactants to the highest of them, the top and the products, in eV", "methods_and_checks": ["Plane-wave PAW DFT. rev-vdW-DF2 made the structures and vibrations, from starts that learned potentials proposed, and r²SCAN+rVV10, optB88-vdW and RPBE are single points on those structures. optB88-vdW is close kin to rev-vdW-DF2, so their agreement shows little, and RPBE has no dispersion, so it binds large fragments too weakly. A star marks what is adsorbed. Each fragment is alone in its cell on a clean face, where a film that grows is crowded and rough. Energies are electronic, with no zero-point energy unless they say so. Against 15 barriers of small molecules on Ru, Rh, Ir and NiAl, derived from measurements (three are those of functionals that match molecular beams, one of them RPBE), the mean absolute error was 0.41 eV (46% of the mean size) in rev-vdW-DF2, 0.50 (55%) in r²SCAN+rVV10, 0.35 (39%) in optB88-vdW and 0.16 (18%) in RPBE. On average rev-vdW-DF2 put the 7 from the gas 0.56 eV (77%) too low, the 5 splittings on the surface 0.29 eV (31%) too low and the 3 recombinations 0.28 eV (22%) too high. In rev-vdW-DF2, 29 differences between them of over 0.2 eV (0.87 on average) were 58% off, and 86% had the right sign. So rev-vdW-DF2 missed our pass mark (0.2 eV and 25%, with differences under 50% off and 85% right in sign). RPBE met it. Trends between faces are barely tested. No measured case had a halogen, a precursor or a large ligand, or was on Mo or a silicide. In all 26 whole reactions that were checked against tabulated enthalpies (of metal halides, carbonyls and RuO₄), all four methods put the way from the gaseous precursor to the film too far uphill, by a mean 1.6 to 1.9 eV a molecule (47% to 57% of the mean size). Their spread doesn't show this error, and how it's shared among the steps is unknown."], "members": [{"member": "Al₃Ti(110)", "note": "Ti(N(CH3)2)2* has a moment in r²SCAN+rVV10 that differs from rev-vdW-DF2's by over 2 μB, so that energy may include the slab's own magnetism. Ti(N(CH3)2)* had the program's warning on its electronic state: unconfirmed state. ", "rev-vdW-DF2": 1.44, "r²SCAN+rVV10": 1.52, "optB88-vdW": 1.47, "RPBE": 1.09}, {"member": "C49-TiSi₂(021)", "r²SCAN+rVV10": 1.64, "optB88-vdW": 1.5, "RPBE": 1.35}, {"member": "C54-TiSi₂(111)", "r²SCAN+rVV10": 1.07, "optB88-vdW": 1.09, "RPBE": 1.03}, {"member": "C54-TiSi₂(131)", "note": "On a rigid slab the saddle has no imaginary mode, so its lowest one is left out of the rates. The top moves an atom of the slab by 0.77 Å, so it doesn't simply lie on the face as that was cut. ", "rev-vdW-DF2": 1.38, "r²SCAN+rVV10": 1.29, "optB88-vdW": 1.34, "RPBE": 1.36}, {"member": "TiN(100)", "rev-vdW-DF2": 1.66, "r²SCAN+rVV10": 1.82, "optB88-vdW": 1.75, "RPBE": 1.43}, {"member": "TiSi(210)", "note": "On the lowest proposed path DFT couldn't converge this step's saddle, so the barrier is only an estimate, which may be too high or too low. The minimum just before the top, with the reactants side by side, lies 0.17 eV below them apart, so the barrier from there is that much higher.", "rev-vdW-DF2": 1.33, "r²SCAN+rVV10": 1.21, "optB88-vdW": 1.31, "RPBE": 0.95}, {"member": "Ti₅Si₃(0001)", "note": "Ti(N(CH3)2)2* has no spin in r²SCAN+rVV10, which would make the slab a stronger magnet. Its energy includes rev-vdW-DF2's change with spin less the clean slab's, of -0.04 eV. Ti(N(CH3)2)2* had the program's warning on its electronic state: unconfirmed state. H* has no spin in r²SCAN+rVV10, which would make the slab a stronger magnet. Its energy includes rev-vdW-DF2's change with spin less the clean slab's, of -0.03 eV. H* had the program's warning on its electronic state: changed order, unconfirmed state. Ti(N(CH3)2)* has no spin in r²SCAN+rVV10, which would make the slab a stronger magnet. Its energy includes rev-vdW-DF2's change with spin less the clean slab's, of -0.03 eV. Ti(N(CH3)2)* had the program's warning on its electronic state: unconfirmed state. HN(CH3)2* has no spin in r²SCAN+rVV10, which would make the slab a stronger magnet. Its energy includes rev-vdW-DF2's change with spin less the clean slab's, of -0.02 eV. HN(CH3)2* had the program's warning on its electronic state: unconfirmed state. The top has no spin in r²SCAN+rVV10, which would make the slab a stronger magnet. Its energy includes rev-vdW-DF2's change with spin less the clean slab's, of -0.03 eV. The top had the program's warning on its electronic state: unconfirmed state. ", "rev-vdW-DF2": 2.14, "r²SCAN+rVV10": 2.28, "optB88-vdW": 2.15, "RPBE": 1.91}, {"member": "γ-TiAl(110)", "note": "Ti(N(CH3)2)2* has a moment, but r²SCAN+rVV10 would make the whole slab a magnet. So that method ran without spin, and its energy includes rev-vdW-DF2's change with spin, of -0.01 eV. Ti(N(CH3)2)2* has a moment in RPBE that differs from rev-vdW-DF2's by over 2 μB, so that energy may include the slab's own magnetism. Ti(N(CH3)2)* has a moment, but r²SCAN+rVV10 would make the whole slab a magnet. So that method ran without spin, and its energy includes rev-vdW-DF2's change with spin, of -0.01 eV. The top has a moment, but r²SCAN+rVV10 would make the whole slab a magnet. So that method ran without spin, and its energy includes rev-vdW-DF2's change with spin, of -0.02 eV. ", "rev-vdW-DF2": 1.72, "r²SCAN+rVV10": 1.83, "optB88-vdW": 1.73, "RPBE": 1.49}]}]}